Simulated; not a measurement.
{"formula": "As2Se2S", "space_group": "C2/m", "property": "lattice thermal conductivity", "of": {"temperature_K": 600}, "method": {"name": "the phonons' Boltzmann equation with three-phonon, four-phonon and isotope scattering, and wave-like tunnelling between branches, on forces from r²SCAN+rVV10", "program": "The DFT code, phono3py 4.13 and FourPhonon 1.3, with our own scripts for the force constants", "known_error": "In our tests near 300 K, some in PBEsol, crystals that were too anharmonic for this method or had imaginary modes came out at 0.3 to 4 times the measured value."}, "notes": ["Se and S are ordered here on sites with like surroundings, over which a real sample may mix them at random. The conductivity is the ordered model's. Scattering by disorder is left out, so the disordered alloy's may be several times lower, above all where it mixes unlike masses.", "An element's sites are numbered in the order in which the structure lists them.", "Wavevectors q are in the reciprocal axes of the conventional cell."], "caution": "Some of these results are doubtful; see the notes after them.", "values": {"conductivity_W_per_m_K": null}, "structure": {"cell": {"a": 13.73, "b": 3.672, "c": 9.455, "beta": 95.85}, "sites": [["As", "4i", 0.1076, 0, 0.4223], ["As", "4i", 0.2938, 0, 0.8689], ["Se", "4i", 0.2672, 0, 0.3302], ["Se", "4i", 0.4758, 0, 0.7204], ["S", "4i", 0.1431, 0, 0.9568]], "relaxed_in": "r²SCAN+rVV10", "starting_structure": "a calculated one, made by putting other elements into a structure from the Materials Project or the Crystallography Open Database and relaxing it with the learned potential PET-OMat"}, "ground_state": {"method": "r²SCAN+rVV10", "program": "dft", "energy_above_hull_meV_per_atom": 36, "magnetic_order": "none"}, "notes_on_the_results": {"notes": ["The conductivity isn't settled, since at 600 K the calculated widths of its phonons are on average 14.3% of their frequencies, and we trust this perturbation theory only up to 8%. Without four-phonon scattering, whose calculated rates are unsure once they are so high, the mean width would be 9.2%. The fitted force constants give no imaginary phonon.", "Much of the heat would pass by tunnelling between modes, which this method overestimates in a crystal of weakly bound layers, chains or molecules. The solution itself came to 0.79 W/(m K), as a mean over directions. That and the figures below may be far off, and count as no values. In our tests, crystals that were too anharmonic mostly came out at 0.4 to 0.9 times their measured conductivities, but CuI at 4 times. The force constants were fitted to the forces in 142 randomly displaced supercells, with Born charges found by perturbation theory with r²SCAN.", "By direction, the solution came to 0.40 W/(m K) along a, 1.45 along b and 0.53 along c, and its principal values are 0.35, 0.56 and 1.45. The lowest lies 22° from the normal to b and c. The lowest isn't settled, since much of it is tunnelling between modes, which this method overestimates across weakly bound layers or chains. The middle principal value, 0.56, may be too high, since 49% of it is tunnelling between modes, which this method overestimates across weakly bound chains or molecules.", "The heat capacity is 1.72 MJ/(m³ K). In displacements as large as classical thermal motion's, the cubic forces are 25% of the harmonic ones. The strongest bonds set that figure, which says little of a loosely held atom. Over all the modes, most of which carry little heat, the phonons' widths are on average 14.3% of their frequencies, and would be 9.2% without four-phonon scattering. Four-phonon collisions make 28% of the scattering of those that carry the heat.", "Half of the heat is carried by phonons below 42 cm⁻¹, and nine tenths below 102, in a spectrum that reaches 347 and whose widest gap runs from 285 to 315. Half is carried by free paths of over 3.5 nm, in modes that hold 2.0% of the heat capacity. Half is carried by phonons that are faster than 1.7 km/s, and half by those that live longer than 2.0 ps. These medians follow whichever modes still carry the heat, so more scattering can raise them.", "By frequency, in steps of 20 cm⁻¹ from zero, the shares of the heat are 22, 26, 23, 14, 5, 3, 2, 0 and 0%, with 5% above 180. By branch, counted from the lowest at each wavevector, the first 6 carry 20, 20, 20, 7, 4 and 7%, and the other 24 together 22%.", "These are the 8 modes with the largest shares of the heat on this mesh of 1,050 wavevectors, each with its number of equivalent wavevectors, its frequency, speed and lifetime, and their joint share: branch 3 at q = (1/5, 0, 0), ×2, 12 cm⁻¹, 2.4 km/s, 33 ps, 2.0%; branch 3 at q = (0, 0, 1/7), ×2, 15 cm⁻¹, 3.0 km/s, 16 ps, 1.6%; branch 3 at q = (1/5, 1/15, 0), ×4, 30 cm⁻¹, 4.2 km/s, 4.0 ps, 1.6%; branch 2 at q = (1/5, 1/15, 0), ×4, 18 cm⁻¹, 2.5 km/s, 9.2 ps, 1.4%; branch 3 at q = (0, 1/15, 0), ×2, 28 cm⁻¹, 4.5 km/s, 4.1 ps, 1.2%; branch 1 at q = (0, 1/15, 0), ×2, 11 cm⁻¹, 1.8 km/s, 24 ps, 1.2%; branch 2 at q = (1/5, 0, 0), ×2, 9 cm⁻¹, 2.0 km/s, 26 ps, 1.1%; branch 1 at q = (1/5, 0, 0), ×2, 8 cm⁻¹, 1.7 km/s, 37 ps, 1.1%. The modes nearest Γ also stand for the longer waves that the mesh misses, so their shares, and those of the lowest frequencies, depend on the mesh. The four-phonon rates are sampled at random, so the lifetime and share of a mode that is scattered mostly that way can be far off.", "It would be 31% higher without four-phonon scattering, the same with one isotope of each element, and 1% lower by relaxation times, which treat every collision as resisting the flow. Tunnelling between modes gives 37% of it, or 0.29 W/(m K), which is left out of the shares of the heat above. Our own correction for the longest sound waves, which phono3py's mesh samples poorly, gives 6% of the conductivity. In grains of 100 nm, whose walls scatter every phonon, it is 0.74 W/(m K), or 94% as much. Of the heat in those grains, tunnelling aside, half is carried below 46 cm⁻¹ and nine tenths below 108, and the lowest three branches carry 56%. Tunnelling isn't calculated again for the mean values without four-phonon scattering, with one isotope of each element and in grains, but is held at 0.29 W/(m K).", "By the fitted force constants, the lowest optical mode at Γ is 41 cm⁻¹, moving the atoms mostly along a, with 58% of its kinetic energy on Se (31% on Se2 and 27% on Se1) and 38% on As (34% on As1); and the lowest mode of the waves that double the cell, at q = (0, 0, 1/2), is 24 cm⁻¹, moving the atoms mostly along a, with 55% of its kinetic energy on Se (28% on Se1 and 27% on Se2) and 40% on As (33% on As1). Under 40 cm⁻¹ the fit can be off by tens of cm⁻¹, and can hide a weak instability.", "At 600 K its phonons are strongly damped. Heat then also shifts their frequencies, which is left out, and can change the value by a third or more.", "A separate calculation of its harmonic spectrum, by frozen waves, found no imaginary mode at its own wavevectors.", "The remaining notes are on the crystal's structure and ground state.", "Another structure of this formula, one from our own calculations in space group P1, whose strongest bonds, judged by their lengths, form layers, lies 34 meV per atom below the crystal.", "At its size, the gap in r²SCAN+rVV10 is typically 20 to 40% too narrow, by our tests, and can be under half the real one."]}, "run_times": {"this_property": ["Drawing of randomly displaced supercells: 1 s on 4 vCPUs (Intel Xeon).", "r²SCAN+rVV10 single point, 128 runs: from 8 s (40 atoms, 5 k-points) to 58 s (50 atoms, 24 k-points) on 16 vCPUs (AMD EPYC), summing to 36 min.", "r²SCAN+rVV10 single point, 18 runs (30 atoms, 2×2×2 k-mesh): 19 to 28 s each on 4 vCPUs (AMD EPYC), summing to 7.2 min.", "r²SCAN DFPT permittivity and Born charges with their ground state (10 atoms, 108 k-points, 525-point k-mesh for the density and further k-points of its own for the field's response): 2.8 min on 16 vCPUs (AMD EPYC).", "phono3py and FourPhonon, phonon Boltzmann transport with three-phonon scattering and randomly sampled four-phonon processes, after a fit of force constants to given forces (10 atoms, 1,050 three-phonon q-points): 6.2 min on 16 vCPUs (AMD EPYC).", "Together these used 12 vCPU-hours."]}}